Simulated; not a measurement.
{"material": "Si/Si₀.₄₆₈₇₅Ge₀.₅₃₁₂₅ on Si(001)", "family": "junctions of silicon, germanium and tin", "design": {"substrate": "Si", "face": "001", "first": "Si", "second": "Si0.46875Ge0.53125"}, "junction": "Si/Si₀.₄₆₈₇₅Ge₀.₅₃₁₂₅ on Si(001)", "substrate": "Si", "face": "001", "method": "VASP. Each layer is strained to the substrate's lattice and relaxed in r²SCAN+rVV10. Its band edges are HSE06's, plus the shift that spin–orbit coupling gives the valence edge in r²SCAN. A superlattice of the two, relaxed in r²SCAN, lines them up. An alloy's conduction edge is the centre of its lowest unfolded valley. Its valence edge comes from the centre of its cell's three top levels, split again by the standard three-band formula, with its parents' calculated splitting under this strain and the cell's own strength of spin–orbit coupling.", "check_against_measurements": {"summary": "Against 19 measured junctions on (001), the barrier for holes missed by 0.10 eV on average, which passed narrowly. Most were measured by only one laboratory each, 17 have pure silicon as one side, and only three differ in tin, by up to 10%. The four barriers for electrons all join silicon to alloys with at most 35% germanium, so those in germanium-rich or tin alloys are unchecked, as are junctions of germanium with its tin alloys, the (110) face and the gaps.", "properties": {"barrier for holes": {"bar": "met", "least_change_taken_as_resolved": "0.2 eV"}, "barrier for electrons": {"bar": "missed, with only four measured junctions against the six needed, though those were 0.05 eV off on average", "least_change_taken_as_resolved": "0.2 eV"}}}, "limits": "The atoms are at rest and the interfaces abrupt. Each layer is taken as coherent and uniform, whether or not it could be grown so. This method's gaps are mostly too small, by up to about 0.3 eV in cubic III–V compounds, 0.5 in cubic II–VI ones and 0.9 in ZnO, so it can close a narrow gap that is really open. Against the centre of the top levels in cells of 256 atoms, in r²SCAN without spin–orbit coupling, an alloy's valence edge was mostly within 0.04 eV, but up to 0.12 too low in alloys of very unlike anions, whose highest, partly localised level lay up to 0.18 above it. The small cell also mixes the valleys, so the conduction edge can lie 0.3 eV above the cell's lowest level, and is then uncertain by about 0.1.", "definition": "A barrier is the step in energy that a carrier meets in passing from the first layer into the second, as the mean of the superlattice's two interfaces. For electrons it is the second layer's conduction edge less the first's, and for holes the first layer's valence edge less the second's.", "barriers_eV": {"HSE06": {"electrons": 0.186, "holes": -0.504}, "HSE06 with spin–orbit coupling": {"electrons": 0.186, "holes": -0.55}}, "alignment_as_calculated": "of type II, with electrons in the first layer and holes in the second, whose edges lie 0.57 eV apart, though its smaller barrier is near enough to zero for the method's error to change the type", "first_layer": {"material": "Si", "cell": "four atoms", "unstrained_a_by_Vegards_law_A": 5.432, "mean_strain_in_plane_percent": 0.0, "strain_along_growth_axis_percent": 0.0, "mean_tensile_stress_in_plane_GPa": 0.0, "mean_bond_lengths_A": {"Si–Si": 2.352}, "band_gap_eV": {"HSE06": 1.138, "HSE06 with spin–orbit coupling": 1.123}, "HSE06_valleys_above_conduction_edge_eV": {"Δ": [-0.0, -0.0, 0.0], "X": [0.15, 0.15, 0.15], "L": [1.1, 1.1, 1.1, 1.1], "Γ": [2.18]}, "r2SCAN_splitting_of_top_two_valence_bands_eV": 0.0, "structure_before_relaxing": {"cell_A": [[3.841, 0.0, 0.0], [0.0, 3.841, 0.0], [0.0, 0.0, 5.432]], "symbols": ["Si", "Si", "Si", "Si"], "positions_A": [[0.0, 0.0, 0.679], [1.92, 0.0, 2.037], [1.92, 1.92, 3.395], [0.0, 1.92, 4.753]]}, "structure_after_relaxing": {"cell_A": [[3.841, 0.0, 0.0], [0.0, 3.841, 0.0], [0.0, 0.0, 5.432]], "symbols": ["Si", "Si", "Si", "Si"], "positions_A": [[0.0, 0.0, 0.679], [1.92, 0.0, 2.037], [1.92, 1.92, 3.395], [0.0, 1.92, 4.753]]}}, "second_layer": {"material": "Si0.46875Ge0.53125", "cell": "one special quasirandom structure of 32 atoms", "unstrained_a_by_Vegards_law_A": 5.548, "mean_strain_in_plane_percent": -2.09, "strain_along_growth_axis_percent": 1.32, "mean_tensile_stress_in_plane_GPa": -3.4, "mean_bond_lengths_A": {"Ge–Ge": 2.419, "Si–Ge": 2.376, "Si–Si": 2.34}, "band_gap_eV": {"HSE06": 0.82, "HSE06 with spin–orbit coupling": 0.758}, "HSE06_valleys_above_conduction_edge_eV": {"Δ": [0.0, 0.0, 0.29], "X": [0.14, 0.14, 0.39], "L": [0.57, 0.58, 0.58, 0.6], "Γ": [1.77]}, "splitting_of_top_two_valence_bands_from_its_parents_under_this_strain_eV": 0.096, "small_cells_own_highest_level_above_the_valence_edge_eV": 0.003, "structure_before_relaxing": {"cell_A": [[7.682, 0.0, 0.0], [0.0, 7.682, 0.0], [0.0, 0.0, 11.319]], "symbols": ["Ge", "Ge", "Ge", "Ge", "Si", "Si", "Si", "Ge", "Ge", "Si", "Ge", "Ge", "Si", "Ge", "Ge", "Ge", "Ge", "Si", "Si", "Si", "Si", "Ge", "Si", "Si", "Ge", "Ge", "Ge", "Si", "Si", "Si", "Ge", "Si"], "positions_A": [[0.0, 0.0, 0.707], [1.92, 0.0, 2.122], [1.92, 1.92, 3.537], [0.0, 1.92, 4.952], [0.0, 0.0, 6.367], [1.92, 0.0, 7.782], [1.92, 1.92, 9.196], [0.0, 1.92, 10.611], [0.0, 3.841, 0.707], [1.92, 3.841, 2.122], [1.92, 5.762, 3.537], [0.0, 5.762, 4.952], [0.0, 3.841, 6.367], [1.92, 3.841, 7.782], [1.92, 5.762, 9.196], [0.0, 5.762, 10.611], [3.841, 0.0, 0.707], [5.762, 0.0, 2.122], [5.762, 1.92, 3.537], [3.841, 1.92, 4.952], [3.841, 0.0, 6.367], [5.762, 0.0, 7.782], [5.762, 1.92, 9.196], [3.841, 1.92, 10.611], [3.841, 3.841, 0.707], [5.762, 3.841, 2.122], [5.762, 5.762, 3.537], [3.841, 5.762, 4.952], [3.841, 3.841, 6.367], [5.762, 3.841, 7.782], [5.762, 5.762, 9.196], [3.841, 5.762, 10.611]]}, "structure_after_relaxing": {"cell_A": [[7.682, 0.0, 0.0], [0.0, 7.682, 0.0], [0.0, 0.0, 11.242]], "symbols": ["Ge", "Ge", "Ge", "Ge", "Si", "Si", "Si", "Ge", "Ge", "Si", "Ge", "Ge", "Si", "Ge", "Ge", "Ge", "Ge", "Si", "Si", "Si", "Si", "Ge", "Si", "Si", "Ge", "Ge", "Ge", "Si", "Si", "Si", "Ge", "Si"], "positions_A": [[-0.036, 0.014, 0.726], [1.936, 0.003, 2.112], [1.951, 1.95, 3.534], [-0.027, 1.919, 4.937], [0.025, 0.012, 6.356], [1.937, 0.03, 7.703], [1.95, 1.893, 9.112], [-0.0, 1.921, 10.484], [0.026, 3.828, 0.727], [1.938, 3.836, 2.113], [1.951, 5.73, 3.536], [0.0, 5.761, 4.974], [-0.031, 3.828, 6.355], [1.935, 3.811, 7.702], [1.951, 5.792, 9.112], [-0.004, 5.762, 10.536], [3.876, 0.012, 0.667], [5.743, 0.03, 2.135], [5.731, 1.892, 3.535], [3.865, 1.919, 4.938], [3.818, 0.01, 6.303], [5.748, 0.026, 7.708], [5.732, 1.948, 9.112], [3.841, 1.921, 10.487], [3.815, 3.83, 0.667], [5.744, 3.812, 2.135], [5.732, 5.793, 3.536], [3.842, 5.761, 4.97], [3.872, 3.83, 6.303], [5.746, 3.815, 7.708], [5.731, 5.731, 9.112], [3.845, 5.762, 10.534]]}}, "superlattice_before_relaxing": {"cell_A": [[7.682, 0.0, 0.0], [0.0, 7.682, 0.0], [0.0, 0.0, 33.159]], "symbols": ["Si", "Si", "Si", "Si", "Si", "Si", "Si", "Si", "Si", "Si", "Si", "Si", "Si", "Si", "Si", "Si", "Si", "Si", "Si", "Si", "Si", "Si", "Si", "Si", "Si", "Si", "Si", "Si", "Si", "Si", "Si", "Si", "Si", "Si", "Si", "Si", "Si", "Si", "Si", "Si", "Si", "Si", "Si", "Si", "Si", "Si", "Si", "Si", "Ge", "Ge", "Ge", "Ge", "Si", "Si", "Si", "Ge", "Ge", "Si", "Ge", "Ge", "Si", "Ge", "Ge", "Ge", "Ge", "Si", "Si", "Si", "Si", "Ge", "Si", "Si", "Ge", "Ge", "Ge", "Si", "Si", "Si", "Ge", "Si", "Ge", "Ge", "Ge", "Ge", "Ge", "Si", "Ge", "Ge", "Ge", "Si", "Si", "Si", "Ge", "Ge", "Ge", "Si"], "positions_A": [[0.0, 0.0, 0.679], [1.92, 0.0, 2.037], [1.92, 1.92, 3.395], [0.0, 1.92, 4.753], [0.0, 0.0, 6.111], [1.92, 0.0, 7.469], [1.92, 1.92, 8.827], [0.0, 1.92, 10.185], [0.0, 0.0, 11.543], [1.92, 0.0, 12.901], [1.92, 1.92, 14.259], [0.0, 1.92, 15.617], [0.0, 3.841, 0.679], [1.92, 3.841, 2.037], [1.92, 5.762, 3.395], [0.0, 5.762, 4.753], [0.0, 3.841, 6.111], [1.92, 3.841, 7.469], [1.92, 5.762, 8.827], [0.0, 5.762, 10.185], [0.0, 3.841, 11.543], [1.92, 3.841, 12.901], [1.92, 5.762, 14.259], [0.0, 5.762, 15.617], [3.841, 0.0, 0.679], [5.762, 0.0, 2.037], [5.762, 1.92, 3.395], [3.841, 1.92, 4.753], [3.841, 0.0, 6.111], [5.762, 0.0, 7.469], [5.762, 1.92, 8.827], [3.841, 1.92, 10.185], [3.841, 0.0, 11.543], [5.762, 0.0, 12.901], [5.762, 1.92, 14.259], [3.841, 1.92, 15.617], [3.841, 3.841, 0.679], [5.762, 3.841, 2.037], [5.762, 5.762, 3.395], [3.841, 5.762, 4.753], [3.841, 3.841, 6.111], [5.762, 3.841, 7.469], [5.762, 5.762, 8.827], [3.841, 5.762, 10.185], [3.841, 3.841, 11.543], [5.762, 3.841, 12.901], [5.762, 5.762, 14.259], [3.841, 5.762, 15.617], [7.646, 0.014, 17.022], [1.936, 0.003, 18.408], [1.951, 1.95, 19.83], [7.655, 1.919, 21.233], [0.025, 0.012, 22.652], [1.937, 0.03, 23.999], [1.95, 1.893, 25.408], [7.682, 1.921, 26.78], [0.026, 3.828, 17.023], [1.938, 3.836, 18.409], [1.951, 5.73, 19.832], [0.0, 5.761, 21.27], [7.651, 3.828, 22.651], [1.935, 3.811, 23.998], [1.951, 5.792, 25.408], [7.678, 5.762, 26.832], [3.876, 0.012, 16.963], [5.743, 0.03, 18.431], [5.731, 1.892, 19.831], [3.865, 1.919, 21.234], [3.818, 0.01, 22.599], [5.748, 0.026, 24.004], [5.732, 1.948, 25.408], [3.841, 1.921, 26.783], [3.815, 3.83, 16.963], [5.744, 3.812, 18.431], [5.732, 5.793, 19.832], [3.842, 5.761, 21.266], [3.872, 3.83, 22.599], [5.746, 3.815, 24.004], [5.731, 5.731, 25.408], [3.845, 5.762, 26.83], [7.646, 0.014, 28.264], [1.936, 0.003, 29.65], [1.951, 1.95, 31.072], [7.655, 1.919, 32.475], [0.026, 3.828, 28.265], [1.938, 3.836, 29.651], [1.951, 5.73, 31.074], [0.0, 5.761, 32.512], [3.876, 0.012, 28.205], [5.743, 0.03, 29.672], [5.731, 1.892, 31.073], [3.865, 1.919, 32.476], [3.815, 3.83, 28.205], [5.744, 3.812, 29.673], [5.732, 5.793, 31.074], [3.842, 5.761, 32.508]]}, "superlattice_after_relaxing": {"cell_A": [[7.682, 0.0, 0.0], [0.0, 7.682, 0.0], [0.0, 0.0, 33.159]], "symbols": ["Si", "Si", "Si", "Si", "Si", "Si", "Si", "Si", "Si", "Si", "Si", "Si", "Si", "Si", "Si", "Si", "Si", "Si", "Si", "Si", "Si", "Si", "Si", "Si", "Si", "Si", "Si", "Si", "Si", "Si", "Si", "Si", "Si", "Si", "Si", "Si", "Si", "Si", "Si", "Si", "Si", "Si", "Si", "Si", "Si", "Si", "Si", "Si", "Ge", "Ge", "Ge", "Ge", "Si", "Si", "Si", "Ge", "Ge", "Si", "Ge", "Ge", "Si", "Ge", "Ge", "Ge", "Ge", "Si", "Si", "Si", "Si", "Ge", "Si", "Si", "Ge", "Ge", "Ge", "Si", "Si", "Si", "Ge", "Si", "Ge", "Ge", "Ge", "Ge", "Ge", "Si", "Ge", "Ge", "Ge", "Si", "Si", "Si", "Ge", "Ge", "Ge", "Si"], "positions_A": [[0.002, 0.004, 0.719], [1.928, 0.005, 2.056], [1.924, 1.922, 3.411], [0.0, 1.92, 4.762], [0.001, -0.001, 6.116], [1.92, 0.0, 7.472], [1.921, 1.92, 8.826], [0.001, 1.921, 10.181], [-0.001, -0.0, 11.534], [1.918, -0.002, 12.887], [1.916, 1.915, 14.242], [-0.001, 1.921, 15.598], [-0.01, 3.835, 0.719], [1.928, 3.835, 2.046], [1.924, 5.759, 3.402], [0.002, 5.761, 4.759], [0.0, 3.841, 6.116], [1.92, 3.841, 7.472], [1.921, 5.762, 8.827], [0.0, 5.762, 10.18], [0.002, 3.842, 11.534], [1.918, 3.844, 12.896], [1.915, 5.768, 14.252], [-0.007, 5.762, 15.605], [3.84, 0.002, 0.685], [5.754, -0.001, 2.056], [5.758, 1.918, 3.412], [3.841, 1.92, 4.768], [3.84, -0.001, 6.119], [5.762, -0.0, 7.472], [5.761, 1.921, 8.827], [3.84, 1.921, 10.182], [3.842, -0.0, 11.537], [5.763, 0.0, 12.893], [5.766, 1.927, 14.24], [3.842, 1.921, 15.582], [3.852, 3.837, 0.685], [5.754, 3.841, 2.065], [5.759, 5.763, 3.412], [3.839, 5.761, 4.765], [3.841, 3.842, 6.119], [5.762, 3.842, 7.472], [5.761, 5.761, 8.827], [3.841, 5.762, 10.182], [3.838, 3.842, 11.537], [5.763, 3.842, 12.883], [5.766, 5.756, 14.241], [3.847, 5.762, 15.589], [7.65, 0.003, 17.007], [1.927, -0.003, 18.42], [1.947, 1.952, 19.832], [7.656, 1.919, 21.239], [0.026, 0.013, 22.655], [1.937, 0.031, 23.998], [1.95, 1.893, 25.404], [7.682, 1.921, 26.775], [0.019, 3.839, 17.008], [1.928, 3.843, 18.413], [1.947, 5.729, 19.843], [0.0, 5.761, 21.281], [7.651, 3.827, 22.655], [1.936, 3.811, 23.998], [1.951, 5.793, 25.405], [7.678, 5.762, 26.83], [3.871, 0.003, 16.986], [5.752, 0.023, 18.436], [5.736, 1.891, 19.833], [3.865, 1.919, 21.232], [3.818, 0.011, 22.599], [5.747, 0.026, 24.003], [5.732, 1.948, 25.404], [3.842, 1.921, 26.776], [3.821, 3.84, 16.987], [5.753, 3.818, 18.446], [5.735, 5.794, 19.845], [3.842, 5.761, 21.27], [3.873, 3.828, 22.598], [5.746, 3.813, 24.002], [5.731, 5.729, 25.404], [3.845, 5.762, 26.825], [7.644, 0.016, 28.26], [1.938, 0.006, 29.638], [1.956, 1.944, 31.069], [7.656, 1.919, 32.469], [0.027, 3.826, 28.261], [1.94, 3.833, 29.648], [1.956, 5.736, 31.058], [-0.0, 5.761, 32.487], [3.877, 0.013, 28.197], [5.74, 0.032, 29.67], [5.727, 1.898, 31.07], [3.866, 1.919, 32.482], [3.813, 3.829, 28.198], [5.742, 3.809, 29.662], [5.727, 5.787, 31.059], [3.842, 5.761, 32.497]]}, "run_times": ["r²SCAN+rVV10 relaxation of a strained layer in VASP, 2 runs (4 to 32 atoms): 43 to 1,401 s each on 16 vCPUs (AMD EPYC).", "r²SCAN and HSE06 levels of a strained layer in VASP, 2 runs (4 to 32 atoms): 32 to 1,440 s each on 16 vCPUs (AMD EPYC, Intel Xeon).", "r²SCAN levels of a strained layer, without and with spin–orbit coupling, in VASP, 2 runs (4 to 32 atoms): 29 to 614 s each on 16 vCPUs (AMD EPYC, Intel Xeon).", "r²SCAN relaxation of the superlattice in VASP (96 atoms): 446 s on 60 vCPUs (AMD EPYC)."]}